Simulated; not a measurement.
{"formula": "La2RhIr3Si4", "space_group": "P-4m2", "property": "optical response and colour of a metal", "method": {"name": "r²SCAN", "program": "dft", "known_error": "In our tests on 21 metals, its reflectance near 633 nm missed the measured one by 4 percentage points in the median, but by 19 to 28 in copper, TiN and AuAl₂, and in an earlier test by 38 in VN."}, "notes": ["The spectrum is that of independent particles, without local fields or spin–orbit coupling. The free electrons' damping isn't calculated, but taken as 0.1 eV. The transitions between bands are smeared by 0.1 eV, and their lifetimes, which would smooth peaks and dips, are left out.", "A reflectance is a flat surface's at normal incidence, and the colour is that of its mirror reflection in daylight. They and ε are means over polarisations. The film is free-standing and has that mean ε, and the sunlight is AM1.5G. The sphere is far smaller than the wavelength, and a value for a range is a mean over photon energy.", "r²SCAN misplaces the f levels of La, so the transitions from or to them are unreliable.", "The lowest plasmon is taken as the first energy at which ε₁ rises through zero with an ε₂ under 2, or under 5 if that zero is sharp. The strongest peak of energy loss can lie far higher. Over 8 eV ε₁ often grazes zero, so the plasmon can be many eV wide, and another zero could have counted. Its energy hasn't been tested against measurement."], "values": {"unscreened_plasma_energy_of_free_electrons_eV": 4.02, "least_unscreened_plasma_energy_over_polarisations_eV": 3.27, "polarisation_of_plasmon_and_onset": "along c", "lowest_plasmon_eV": 15.2, "interband_onset_eV": null, "reflectance_percent": {"450 nm": 42, "550 nm": 43, "633 nm": 44, "650 nm": 44}, "permittivity_at_633_nm": {"ε1": 5.5, "ε2": 15}, "interband_ε2": {"0.5 eV": 24, "0.75 eV": 28, "1 eV": 26, "1.25 eV": 18, "1.5 eV": 15, "2 eV": 15, "3 eV": 13, "5 eV": 9.5}, "colour_CIELAB": {"L*": 72, "a*": 1, "b*": 1, "C*": 2}, "sunlight_absorbed_by_an_opaque_piece_percent": 49, "daylight_through_a_10_nm_film_percent": 31, "width_of_hyperbolic_range_eV": 0.0, "absorption_of_a_small_sphere_in_water_um2_per_um3": {"400 to 700 nm": 15, "700 to 1350 nm": 7.0}, "mean_interband_ε2_from_800_to_2500_nm": 22}, "structure": {"cell": {"a": 4.124, "c": 10.381}, "sites": [["La", "2g", 0, 0.5, 0.2504], ["Rh", "1a", 0, 0, 0], ["Ir", "1b", 0.5, 0.5, 0], ["Ir", "1c", 0.5, 0.5, 0.5], ["Ir", "1d", 0, 0, 0.5], ["Si", "2g", 0, 0.5, 0.6204], ["Si", "2g", 0, 0.5, 0.8803]], "relaxed_in": "r²SCAN", "starting_structure": "a guess, made by putting other elements into another crystal's structure, and relaxing or resizing it with learned potentials"}, "ground_state": {"method": "r²SCAN", "program": "dft", "energy_above_hull_meV_per_atom": 0, "magnetic_order": "none"}, "notes_on_the_results": {"notes": ["The free electrons' plasma energy is 4.02 eV (3.3 across c and 5.2 along c). The plasmon is given for light polarised along c, where the crystal conducts best. That polarisation's ε₁ first rises through zero at 1.79 eV, but with an ε₂ of 7.7 that is too damped to count as a plasmon. The lowest zero that is sharp, or has little loss, is the plasmon at 15.20 eV.", "Up to 8 eV, the mean ε₂ of the transitions between bands has local peaks of 28 at 0.8 eV and 11 at 4.7 eV. For light polarised along c, the ε₂ of the transitions between bands is already over 1 at 0.3 eV, the lowest energy that is looked at, so no onset is given. A clear window, in which it stays under 1 just above the plasmon, is looked for only where the plasmon lies under 5 eV.", "At 633 nm, by axis, ε is 7.3 + 18i across c and 1.9 + 9.1i along c. Depending on the polarisation, it reflects 47% across c and 37% along c, a contrast of 10 points.", "The absorption of a small sphere of it in water has no strong, clear peak between 0.5 and 5 eV, but rises to 41 μm² per μm³ by 5 eV. The sphere's plasmon needs ε₁ near −3.5 and a small ε₂.", "From 0.56 eV to 1.79 eV, ε₁ is negative for one polarisation and positive for another, and that is the widest of several such stretches. But to count as hyperbolic it has to be larger in size than ε₂ in both, and no such range is 0.05 eV wide. Within that stretch it comes nearest at 0.88 eV, where ε is 15 + 24i across c and −36 + 43i along c."]}, "run_times": {"this_property": ["r²SCAN single point with independent-particle optics (10 atoms, 384 k-points, 97 empty bands): 45 min on 4 vCPUs (AMD EPYC)."]}}